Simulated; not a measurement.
{"formula": "Y6ZnGa2", "space_group": "Immm", "property": "orbital make-up of the electronic states", "method": {"name": "r²SCAN, with Löwdin's projections of the states", "program": "our DFT code", "known_error": "In our tests on 61 crystals, our DFT code and VASP agreed within 0.05 eV on a centre and 1 point on a share nine times in ten, but another choice of orbitals often changes a share by 10 to 60% of itself, and typically moves a centre by 0.1 eV, or by 0.3 for an early metal's d and 0.7 for a metal's p."}, "notes": ["Our DFT code projects the states on free atoms' orbitals, made orthogonal by Löwdin's method, and our own script averages over energy, so counts and shares are approximate.", "A shell's centre is the mean energy of the middle 80% of its filled states, over all its element's atoms, and its marks are the means around their 10% and 90% points. Its count includes its share of the bonds, so a formally empty shell has one too.", "In our tests against measurement (in arXiv:1505.05245 and arXiv:2007.11150), r²SCAN put the d states of Zn and Cd 1.6 to 3.2 eV too high.", "Energies are from the Fermi level, and states are counted down to −17 eV. A shell may have gaps between its marks, so its centre is a mean and needn't be a level. Weight in a distant band can pull a mark far out, and the centre too.", "Densities of states are of both spins, and are converged to about 5%, except beside narrow peaks and in dips. Those at the Fermi level are averaged over about 0.1 eV, so beside a steep edge they take in its tail.", "The rest of the states lies in shells that aren't named, such as most elements' outer s, or in no orbital, as between the atoms. Most metals' empty p shells aren't projected on, so their neighbours' counts and shares take in part of that weight.", "The d shell of Y is wide enough to take in part of the neighbours' states, so its weight in the filled states and at the Fermi level can be too high."], "structure": {"cell": {"a": 9.67, "b": 9.625, "c": 10.433}, "sites": [["Y", "8l", 0, 0.2986, 0.3238], ["Y", "8m", 0.1943, 0, 0.2439], ["Y", "8n", 0.1781, 0.2719, 0], ["Zn", "2a", 0, 0, 0], ["Zn", "2c", 0.5, 0.5, 0], ["Ga", "4e", 0.3493, 0, 0], ["Ga", "4j", 0.5, 0, 0.3797]], "relaxed_in": "r²SCAN", "starting_structure": "a calculated one from the Alexandria database"}, "values": {"filled_shells": {"Y 4d": {"electrons_per_atom": 2.0, "centre_eV": -1.14, "lower_mark_eV": -4.0, "upper_mark_eV": -0.3}, "Zn 3d": {"electrons_per_atom": 9.9, "centre_eV": -6.77, "lower_mark_eV": -7.0, "upper_mark_eV": -6.6}, "Ga 4s": {"electrons_per_atom": 1.1, "centre_eV": -6.19, "lower_mark_eV": -7.5, "upper_mark_eV": -3.4}, "Ga 4p": {"electrons_per_atom": 2.6, "centre_eV": -1.57, "lower_mark_eV": -4.0, "upper_mark_eV": -0.4}}, "states_at_the_fermi_level_per_eV_per_atom": 0.56, "mean_states_per_eV_per_atom_in_ranges_from_the_fermi_level": {"−1.5 to 0 eV": 0.98, "−0.3 to 0 eV": 0.76, "0 to 0.3 eV": 0.52, "0 to 1.5 eV": 0.9}, "shares_at_the_fermi_level_percent": {"Y 4d": 74, "Ga 4p": 12, "Ga 4s": 1, "the rest": 13}, "states_at_the_fermi_level_per_eV_per_atom_of_its_element": {"Y 4d": 0.62, "Zn 3d": 0.017, "Ga 4s": 0.013, "Ga 4p": 0.3}}, "ground_state": {"method": "r²SCAN", "program": "our DFT code", "energy_above_hull_meV_per_atom": 24, "magnetic_order": "none"}, "notes_on_the_results": {"notes": ["Within 1.5 eV of the Fermi level the density of states, per eV and atom and averaged over about 0.1 eV, is highest (1.57) at −0.45 eV. It stays above half of that from −1.03 to −0.18 eV. Within 1.5 eV of the Fermi level it is lowest (0.50) at +0.10 eV."]}, "run_times": {"this_property": ["Our DFT code, r²SCAN single point with density of states (18 atoms, 5×5×5 k-mesh, 10×10×10 k-mesh for the density of states): 59 s on 16 vCPUs (AMD EPYC)."]}}